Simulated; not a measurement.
{"formula": "CeRu2B2", "space_group": "Fddd", "property": "plasma frequency and Fermi velocity", "method": {"name": "r²SCAN", "program": "The DFT code and BoltzTraP2 26.3.1", "known_error": "In our tests on 28 metals, its plasma frequencies missed the measured ones by 13% in the median and were mostly too high, most of all in the magnets Fe and FeSn, at 1.7 and 2.6 times the measured."}, "notes": ["BoltzTraP2 interpolated the bands from 544 irreducible k-points. The sums over the Fermi surface are at 300 K, without spin–orbit coupling, averaged over magnetic domains. The plasma frequency is Drude's, unscreened. All electrons are taken to have one mean free path λ, which isn't calculated. Correlations that make electrons heavier are left out.", "These are the figures of the magnetic order that is given, and can change much with that order.", "Where Ce's 4f states lie at the Fermi level, their correlation can make the real velocity and plasma frequency far lower.", "The remaining notes are on the crystal's structure and ground state.", "r²SCAN leaves the 4f electron of trivalent Ce at the Fermi level, which can make an insulator a metal. A partly filled 4f shell has several states in r²SCAN, and a calculation can end in one that is up to 0.1 eV per atom above the lowest.", "r²SCAN can give a metal moments that are too large, or that the real one lacks, and can choose the wrong order."], "values": {"plasma_frequency_eV": 1.72, "rms_fermi_velocity_1e5_m_per_s": 1.35, "resistivity_times_mean_free_path_1e-16_ohm_m2": 26.1, "lowest_plasma_frequency_eV": 1.45, "highest_plasma_frequency_eV": 1.88, "resistivity_times_mean_free_path_along_best_axis_1e-16_ohm_m2": 23.3, "resistivity_times_mean_free_path_along_worst_axis_1e-16_ohm_m2": 32.9}, "structure": {"origin_choice": 2, "cell": {"a": 6.52, "b": 8.995, "c": 10.015}, "sites": [["Ce", "8a", 0.125, 0.125, 0.125], ["Ru", "16g", 0.125, 0.125, 0.4876], ["B", "16f", 0.125, 0.4432, 0.125]], "relaxed_in": "r²SCAN", "starting_structure": "a measured one from the Crystallography Open Database"}, "ground_state": {"method": "r²SCAN", "program": "dft", "energy_above_hull_meV_per_atom": 0, "magnetic_order": "antiferromagnetic"}, "notes_on_the_results": {"notes": ["The plasma frequency is 1.88 eV along b, 1.81 along c and 1.45 along a, with a root mean square of 1.72. On their own k-mesh, these sums have 0.92 states per eV and atom at the Fermi level.", "The resistivity times λ is 23.3 × 10⁻¹⁶ Ω m² along c, 24.2 along b and 32.9 along a, with a harmonic mean of 26.1.", "The remaining notes are on the crystal's structure and ground state.", "The crystal's relaxation began in space group F222 with 10 atoms in the primitive cell, and ended within 0.03 Å of the higher symmetry of space group Fddd."]}, "run_times": {"this_property": ["r²SCAN relaxation, with its SCF unconverged (40 atoms, 180 k-points, spin-polarised): 75 min on 16 vCPUs (AMD EPYC).", "r²SCAN relaxation, with its SCF unconverged (40 atoms, 180 k-points, spin-polarised): 7.3 min on one H100 GPU.", "r²SCAN relaxation, out of memory (40 atoms, 180 k-points, spin-polarised): 15 s on 32 vCPUs (AMD EPYC).", "r²SCAN single point with band energies, with its SCF unconverged, 6 runs (20 atoms, 360 k-points, spin-polarised): from 13 min (bands at 90 k-points) to 18 min (bands at 218 k-points) on 16 vCPUs (AMD EPYC), summing to 95 min.", "r²SCAN single point with band energies, 6 runs (20 atoms, 360 k-points, spin-polarised): from 14 min (bands at 90 k-points) to 19 min (bands at 320 k-points) on 16 vCPUs (AMD EPYC), summing to 1.7 h.", "BoltzTraP2, band interpolation and Boltzmann transport, 3 runs (20 atoms, 20 bands): from 4 s (90 irreducible k-points) to 7 s (544 irreducible k-points) on 4 vCPUs, summing to 16 s.", "Together these used 72 vCPU-hours and 7.3 min of an H100."]}}